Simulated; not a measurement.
{"formula": "Zn7P10", "space_group": "Fdd2", "property": "Seebeck coefficient against doping and temperature", "of": {"carriers": "holes"}, "method": {"name": "Boltzmann equation at a constant relaxation time, on HSE06's bands with spin–orbit coupling, as our own script fitted them to its levels and r²SCAN's", "program": "The DFT code and BoltzTraP2 26.3.1", "known_error": "In our only tests with gaps over 1 eV in r²SCAN, on three oxides and TiCoSb, whose gaps reach 2.2 eV, it fell short of all 14 measured coefficients, typically by a third. Our checks add no k-points between the lines that a note describes, so a value can occasionally be off by several times what they show, above all where many bands cross near an edge, as in a supercell."}, "notes": ["Each mass is that of one parabolic band with as many holes and the same conductivity or Seebeck coefficient.", "The values without an axis are for grains of all orientations side by side.", "While one sign of carrier conducts, the coefficient depends on how the relaxation time changes with energy, and not on its length. The second set of values has scattering in proportion to the density of states, which in doped crystals missed measurements by more, nearly always falling short, and sometimes had the wrong sign.", "The highest power factor is sought among the dopings of 10¹⁷ to 10²¹ per cm³ that give the coefficient the carriers' own sign, and leave the Fermi level within 0.5 eV of the gap.", "Doping only moves the Fermi level in the static crystal's bands, which is crude at 10²¹ per cm³. Phonon drag and polarons are left out, and whether the crystal can be so doped or so heated isn't calculated.", "The remaining notes are on the crystal's structure and ground state.", "The gap in r²SCAN is typically 20 to 30% too narrow, by our tests."], "values": {"net_doping_per_cm3": [1e+18, 1e+19, 1e+20, 1e+21], "seebeck_coefficient_microvolt_per_K": {"300 K": [561, 365, 187, 69], "600 K": [680, 482, 289, 123], "900 K": [739, 540, 344, 161]}, "seebeck_coefficient_with_scattering_by_density_of_states_microvolt_per_K": {"300 K": [479, 283, 102, 25], "600 K": [592, 394, 202, 59], "900 K": [660, 462, 267, 98]}, "seebeck_coefficient_by_axis_microvolt_per_K": {"a": {"300 K": [563, 367, 190, 69], "600 K": [680, 482, 289, 120], "900 K": [735, 537, 340, 155]}, "b": {"300 K": [557, 361, 177, null], "600 K": [655, 457, 262, null], "900 K": [720, 522, 326, null]}, "c": {"300 K": [561, 365, 195, 97], "600 K": [704, 506, 314, 145], "900 K": [760, 562, 365, 177]}}, "conductivity_over_relaxation_time_1e18_per_ohm_m_s": {"300 K": [0.026, 0.26, 2.3, 14], "600 K": [0.017, 0.17, 1.6, 12], "900 K": [0.012, 0.12, 1.2, 10]}, "conductivity_over_relaxation_time_by_axis_1e18_per_ohm_m_s": {"a": {"300 K": [0.041, 0.4, 3.6, 22], "600 K": [0.026, 0.26, 2.5, 19], "900 K": [0.019, 0.19, 1.9, 16]}, "b": {"300 K": [0.021, 0.21, 1.9, 8.1], "600 K": [0.012, 0.12, 1.1, null], "900 K": [0.0078, 0.078, 0.75, null]}, "c": {"300 K": [0.017, 0.17, 1.5, 11], "600 K": [0.012, 0.12, 1.2, 10], "900 K": [0.01, 0.1, 1.0, 9.2]}}, "fermi_level_below_the_valence_band_top_eV": {"300 K": [-0.1, -0.04, 0.03, 0.14], "600 K": [-0.28, -0.16, -0.04, 0.11], "900 K": [-0.49, -0.31, -0.13, 0.08]}, "conductivity_mass_in_electron_masses": {"300 K": [1.1, 1.1, 1.2, 2.0], "600 K": [1.7, 1.7, 1.8, 2.4], "900 K": [2.3, 2.3, 2.3, 2.8]}, "seebeck_mass_in_electron_masses": {"300 K": [1.7, 1.7, 1.9, 2.3], "600 K": [2.1, 2.1, 2.2, 2.3], "900 K": [2.2, 2.2, 2.2, 2.3]}, "highest_power_factor_over_relaxation_time_1e10_W_per_m_K2_s": {"300 K": 8.9, "600 K": 19, "900 K": 26}, "doping_at_that_power_factor_per_cm3": {"300 K": 3e+20, "600 K": 5e+20, "900 K": 8e+20}, "seebeck_coefficient_at_that_power_factor_microvolt_per_K": {"300 K": 131, "600 K": 163, "900 K": 175}, "gap_of_these_bands_eV": 2.11}, "structure": {"cell": {"a": 21.507, "b": 26.074, "c": 4.36}, "sites": [["Zn", "8a", 0, 0, 0], ["Zn", "16b", 0.0002, 0.2019, 0.4709], ["Zn", "16b", 0.1117, 0.2896, 0.6666], ["Zn", "16b", 0.1204, 0.4226, 0.2698], ["P", "16b", 0.036, 0.1376, 0.821], ["P", "16b", 0.0416, 0.0611, 0.6375], ["P", "16b", 0.0439, 0.4402, 0.8615], ["P", "16b", 0.0497, 0.3696, 0.5967], ["P", "16b", 0.0798, 0.2482, 0.2149]], "relaxed_in": "r²SCAN", "starting_structure": "a calculated one from the Materials Cloud three-dimensional crystals database, as copied in the data set Massive Atomic Diversity"}, "ground_state": {"method": "r²SCAN", "program": "dft", "energy_above_hull_meV_per_atom": 71, "magnetic_order": "none"}, "notes_on_the_results": {"notes": ["The bands are r²SCAN's, corrected by a fit to HSE06's own levels at 36 k-points. Near the edges the fit misses a point that is left out of it by about 5 meV, on average.", "The bands have a gap of 2.11 eV.", "The sums count the calculated bands' states within 1.2 eV of the band edges, with BoltzTraP2's limit on the Fermi function's argument (fd._FD_XMAX) set to 60. For the second set, our script finds the mean squared velocity at each energy in bins of 0.005 meV, on up to eight randomly shifted k-meshes.", "BoltzTraP2 interpolated the bands from 279 k-points that symmetry leaves distinct, and misses further points near the edges by about 2 meV. The crystal's lattice planes lie up to 13.0 Å apart, so each k-point near a band edge was put on a line of 12 across the zone, at right angles to those planes. As a check, the sums were repeated with lines of half as many, and with a Fourier series that is smoother from one line to the next, each time with other random shifts. That changes the given tables of Seebeck coefficients and conductivities by 5% or less, with a coefficient's size taken as at least 86 μV/K and at most 500. Any that it changes by over 5%, or doesn't give, is null, as is an axis's coefficient wherever its conductivity is. So is any mass or power factor that rests on one, or itself changes by over 10%, or whose best doping isn't settled."]}, "run_times": {"this_property": ["r²SCAN+SOC single point with band energies, 6 runs (34 atoms, 24 k-points): from 38 s (bands at 17 k-points) to 5.0 min (bands at 45 k-points) on 16 vCPUs, summing to 16 min.", "Gaussian-process model of a hybrid's correction to the bands, 3 runs: 1 to 2 s each on 4 vCPUs (Intel Xeon), summing to 5 s.", "HSE06+SOC single point with band energies, 5 runs (34 atoms, 10 k-points, bands at 6 k-points, light settings): 3.7 to 13 min each on 32 vCPUs, summing to 38 min.", "r²SCAN+SOC single point with band energies, 3 runs (34 atoms, 24 k-points): from 2.9 min (bands at 50 k-points) to 5.4 min (bands at 51 k-points) on 16 vCPUs (Intel Xeon), summing to 12 min.", "BoltzTraP2, band interpolation and Boltzmann transport, 3 runs (34 atoms, 48 bands): from 26 s to 29 s (both of those: 279 irreducible k-points) on 4 vCPUs (AMD EPYC), summing to 82 s.", "Together these used 28 vCPU-hours."]}}